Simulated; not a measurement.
{"formula": "Na2NpF8", "space_group": "I4/mmm", "property": "Mössbauer parameters", "of": {"nucleus": "237Np"}, "method": {"name": "r²SCAN", "program": "dft", "known_error": "In our tests its isomer shifts missed 6 measured ones by 6 mm/s on average, of a range of 92."}, "notes": ["The parameters are for atoms at rest. They are calculated with harder PAW data than usual. Velocities are for the γ ray of 59.54 keV. They are calculated without the U, on the structure and in the magnetic order that r²SCAN+U gave. The coupling is eQVzz, for the ground level's tabulated quadrupole moment Q of +3886 mb (Stone, IAEA, INDC(NDS)-0833, 2021).", "The isomer shift is against NpAl₂, from the density at the nucleus by a straight line that is fitted to the measured shifts of 6 sites. So few sites, of which only one is in a metal, make the known error itself unsure. The one of Np(VI) was missed by 16 mm/s when it was left out of the fit. We haven't compared this nucleus's calculated couplings with measured ones.", "Spin–orbit coupling is left out, which can move the gradients at and beside Np. In our tests it moved some heavy elements' by next to nothing, and Bi's in Bi₂Se₃ by over half.", "The gradients are those of the magnetic state, whose order, uneven filling of the orbitals or slight distortion can give a site a gradient or an asymmetry that the structure's symmetry forbids.", "The line was fitted to shifts from −57 to +35 mm/s, so one outside that range may be further off.", "The remaining notes are on the crystal's structure and ground state.", "The ground state's moments on neptunium are the spins alone, without the orbital moments that spin–orbit coupling brings. The real moments on neptunium, and their order, may be quite different, or they may vanish.", "With spin–orbit coupling a gap in r²SCAN+U is usually too narrow, so it needn't be nearer the real one than the gap without.", "r²SCAN+U can choose the wrong magnetic order, or give one to a crystal that really has none."], "caution": "The crystal's structure or ground state is in some doubt; see the notes after the results.", "values": {"sites": {"Np": {"isomer_shift_mm_per_s": -59, "quadrupole_coupling_mm_per_s": null}}}, "structure": {"cell": {"a": 5.503, "c": 10.393}, "sites": [["Na", "4d", 0, 0.5, 0.25], ["Np", "2a", 0, 0, 0], ["F", "16m", 0.2209, 0.2209, 0.1183]], "relaxed_in": "r²SCAN+U (U = 1 eV on Np)", "starting_structure": "a guess, made by putting other elements into another crystal's structure, and relaxing or resizing it with learned potentials"}, "ground_state": {"method": "r²SCAN+U", "program": "dft", "energy_above_hull_meV_per_atom": 30, "magnetic_order": "ferromagnetic", "kind_of_order_is_decided_in_this_method": false}, "notes_on_the_results": {"notes": ["At Np the calculation gives a quadrupole coupling eQVzz of −5.38 mm/s, from Vzz = −2.75 along c and η = 0, with Vzz in 10²¹ V/m².", "No quadrupole coupling is given as a value, since the f shell may be partly filled, and this calculation can't be relied on for which of its orbitals are filled.", "No hyperfine field is given, since at Np it usually comes mostly from the 5f electrons' orbital moment, which needs spin–orbit coupling.", "The remaining notes are on the crystal's structure and ground state.", "The magnetic order is undecided, since the lowest states are too close to rank with confidence.", "The gap depends on the order: in r²SCAN+U and on the same k-points, another state, with opposed spins and no net moment, has a gap that is 0.11 eV wider.", "The electrons with a U may settle in several states, and this is the lowest that a search found in this cell."]}, "run_times": {"this_property": ["r²SCAN single point, 2 runs (11 atoms, spin-polarised): 11 s (75 k-points) and 18 s (245 k-points) on 4 vCPUs (Intel Xeon).", "r²SCAN single point with electric field gradients (11 atoms, 245 k-points, spin-polarised, 800 eV cutoff): 44 s on 4 vCPUs (Intel Xeon).", "Together these used 4.9 vCPU-minutes."]}}